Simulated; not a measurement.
{"material": "amorphous HfO₂ on InAs", "family": "amorphous insulators on silicon, germanium and other cubic channels", "design": {"channel": "InAs", "host": "Hf", "guest": null, "share": 0.1, "nitrogen": 0}, "what": "band alignment of amorphous HfO₂ and InAs(001), as the mean of 10 stacks", "method": "A stack is periodic, with two abrupt interfaces on InAs(001), and has no native oxide, interlayer, hydrogen or fixed charge. Both of the channel's faces end in In. The insulator has just enough extra anions to take the electrons of the faces' cut bonds. The insulator was melted and quenched between the faces by the learned potential PET-MAD, with every mass set to 25 u, under restraints that keep the channel whole, its back bonds free of anions, the anions apart and the film unpolarised. Then r²SCAN relaxed it for up to about eight steps at one k-point, with the channel's inner planes held, and lined up the two sides by the potentials at their atoms. The insulator's edges are medians over 6 cells of the glass alone, which PET-MAD quenched and r²SCAN relaxed. They are from PBE0 with 1/ε∞ of exact exchange, in one snapshot of PET-MAD's zero-point and 300 K vibrations. The channel's edges are HSE06's at r²SCAN's lattice, with the valence edge raised as spin–orbit coupling raises r²SCAN's. The code is our DFT code, but for the channel's lattice and spin–orbit shift and the glass's ε∞, which are VASP's. The optical permittivity is from r²SCAN in VASP.", "check_against_measurements": {"summary": "This method failed its check, against internal photoemission from one group on 12 channels and photoemission from seven groups on silicon. Between channels, a change in the insulator's conduction edge over the channel's valence edge was 0.68 eV off (root mean square), where 0.5 was allowed and predicting no change gives 0.70. A change of insulator was 0.69 eV off for electrons, against 0.64, and 0.87 for holes, against 0.92. Without silica, both were about twice as far off as predicting no change. Against internal photoemission, the conduction edges of insulators other than silica lay 0.5 eV too low on silicon, on average, and 0.5 eV too high on germanium. Barriers for holes were 0.7 eV too high on average, and Al₂O₃'s and HfO₂'s on silicon 0.9 to 2.3 eV too high. Nine of the alloy channels weren't compared, SiGe among them. The channel's gap, which the barrier for electrons subtracts, is unchecked, as are the density, the permittivity and the bonds.", "properties": {}}, "caveats": ["The potential feels no long-range field, and it sets where the ions near the interface end up, and so the interface's dipole. Melting eight pairs again in r²SCAN moved their mean barriers by up to 0.7 eV, and the standard errors leave that out.", "A stack has a gap if r²SCAN gives it over 0.3 eV at its one k-point. The others are averaged in, and the mean is unsound if they are the majority.", "By our own rule, a cell is partly crystallised if its cations' strongest Bragg peak is over half a perfect crystal's. Glassy ones have 0.15 to 0.4 of it, and some lie between.", "The hybrid's gaps of these glasses can miss those of real films by about 2 eV either way. Silica's is 9.9 eV against a measured 8.9 (Afanas'ev and Stesmans, 2000)."], "percent_of_stacks_with_a_gap": 100.0, "channel_gap_ev": 0.236, "values": {"electron_barrier_ev": 3.348, "hole_barrier_ev": 2.649, "insulator_gap_ev": 6.233, "density_g_cm3": 8.912, "optical_permittivity": 4.128}, "standard_errors_of_sampling": {"electron_barrier_ev": 0.082, "hole_barrier_ev": 0.107, "insulator_gap_ev": 0.142, "density_g_cm3": 0.178, "optical_permittivity": 0.071}, "standard_deviation_between_stacks_ev": 0.185, "with_the_glass_edges_from": {"r2scan": {"electron_barrier_ev": 2.693, "hole_barrier_ev": 1.724}, "hse06": {"electron_barrier_ev": 3.097, "hole_barrier_ev": 2.428}, "dielectric_dependent_pbe0_at_rest": {"electron_barrier_ev": 3.453, "hole_barrier_ev": 2.738}}, "partly_crystallised_but_counted_with_the_rest": {"stacks": "0 of 10", "cells_of_the_glass": "0 of 6"}, "definitions": "The barrier for holes is the channel's valence edge less the insulator's, and that for electrons is the insulator's conduction edge less the channel's. By our own rule, the glass's valence edge passes over one filled level for every 20 anions, which in oxides usually puts it 0.2 to 0.7 eV under the highest, and with nitrogen can put it further. Its conduction edge passes over up to as many empty levels that are spread over fewer than ten atoms.", "run_times": ["r²SCAN and HSE06 on the channel's crystal in our DFT code (8 atoms): 52 s on 16 vCPUs (AMD EPYC).", "melt, quench and vibrations of the glass with PET-MAD, 6 runs (99 atoms): 858 to 1,550 s each on 4 vCPUs (AMD EPYC, Intel Xeon).", "r²SCAN relaxation of the glass in our DFT code, 6 runs (99 atoms): 121 to 575 s each on 16 vCPUs (AMD EPYC, Intel Xeon).", "levels of the glass in our DFT code, once with HSE06 and twice with dielectric-dependent PBE0, 6 runs (99 atoms): 457 to 883 s each on 16 vCPUs (AMD EPYC, Intel Xeon).", "melt and quench of the insulator on the channel with PET-MAD, 10 runs (250 atoms): 777 to 1,558 s each on 16 vCPUs (AMD EPYC, Intel Xeon).", "r²SCAN relaxation of the stack in our DFT code, 10 runs (250 atoms): 407 to 1,021 s each on 16 vCPUs (AMD EPYC, Intel Xeon)."]}